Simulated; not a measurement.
{"step": "SiHCl* → SiCl* + H*", "face": "C54-TiSi₂(131)", "about": "Part of a network of reactions for the thermal atomic layer deposition of TiSi2 on itself. The slab was cut from the crystal at rev-vdW-DF2's lattice (a = 4.805, b = 8.267, c = 8.541 Å), and is 7.5 Å thick, with its lowest 50% of atoms held and Si and Ti outermost. In rev-vdW-DF2 its surface energy is 10% above that of the lowest face that was tried, (111), at chemical potentials midway between those of the film's equilibria with its two neighbouring solids. In rev-vdW-DF2's tests of this slab with Cl, CO and an adatom, a finer k-mesh than the energies' moved an energy of adsorption by up to 0.01 eV (0.8%), a wider cell (where the site was the same) by 0.008 eV (0.5%), and more held layers by 0.01 eV (0.7%), where the percentages are of those energies' mean size. By rev-vdW-DF2's static energies this ending would take up more Si even at the film's Si-poor limit, so a lone fragment here binds to a face that would probably be partly covered. The film is taken to be this form of the crystal, though it may grow in another, or be amorphous.", "method": "Plane-wave PAW DFT in our DFT code. rev-vdW-DF2 made the structures and vibrations, from starts that learned potentials proposed, and r²SCAN+rVV10, optB88-vdW and RPBE are single points on those structures. optB88-vdW is close kin to rev-vdW-DF2, so their agreement shows little, and RPBE has no dispersion, so it binds large fragments too weakly. A star marks what is adsorbed. Each fragment is alone in its cell on a clean face, where a film that grows is crowded and rough. Energies are electronic, with no zero-point energy unless they say so. The slab is Ti24Si48, with its lowest 36 atoms held, in a cell of 1.11 nm² by 22.5 Å, with a dipole correction. Its k-mesh is 2×2 shifted for structures and 3×3 shifted for energies, which are extrapolated from a Gaussian smearing of 0.2 eV. Each energy had a search for lower electronic states. rev-vdW-DF2's also tested for a magnet, and the other methods have spin only where it found one. Wavenumbers are with the slab held still, so by the reduced mass the stretch of a bond to one of its atoms is too low, by up to about half where that atom is much the lighter. Reactants and products are each at their lowest found, and apart, from runs that aren't among those timed here. Atoms count as bonded within 1.22 times the sum of their covalent radii plus 0.1 Å, and hollows of different stacking aren't told apart.", "search": "The learned potential PET-MAD began 18 scans and 40 guesses with the bonds half made, and refined the lowest, which it also tried at 24 other places. Another learned potential climbed from 32 copies of the lowest tops. DFT tried 4 of the lowest paths, and a lower one may exist. Moves between sites and conformers are taken to be faster than the step. One calculator jumped between all these structures, which is the likely cause of any warning on its trajectory's energy.", "known_errors": ["Against 15 barriers of small molecules on Ru, Rh, Ir and NiAl, derived from measurements (three are those of functionals that match molecular beams, one of them RPBE), the mean absolute error was 0.41 eV (46% of the mean size) in rev-vdW-DF2, 0.50 (55%) in r²SCAN+rVV10, 0.35 (39%) in optB88-vdW and 0.16 (18%) in RPBE. On average rev-vdW-DF2 put the 7 from the gas 0.56 eV (77%) too low, the 5 splittings on the surface 0.29 eV (31%) too low and the 3 recombinations 0.28 eV (22%) too high. In rev-vdW-DF2, 29 differences between them of over 0.2 eV (0.87 on average) were 58% off, and 86% had the right sign. So rev-vdW-DF2 missed our pass mark (0.2 eV and 25%, with differences under 50% off and 85% right in sign). RPBE met it. Trends between faces are barely tested. No measured case had a halogen, a precursor or a large ligand, or was on Mo or a silicide.", "A random 162 steps were searched again on PET-MAD alone, about three times as hard and from another seed. In rev-vdW-DF2 its top was over 0.1 eV lower (about 14% of a typical barrier) in 24, and that much higher in 11. Only 10 of the lower ones were converged saddles that lead to the products, and those were at most 0.5 eV lower.", "As a test of the program alone, VASP made r²SCAN+rVV10 single points on the same structures for 1099 steps of smaller fragments without spin. Its barriers differed from our DFT code's by a mean 0.004 eV (0.6% of their mean size), and by at most 0.03."], "outcome": "The top is a saddle that was converged on DFT's forces, with a negative curvature along its mode. DFT relaxations from its two sides gave the structures before and after it. Those could stop at 0.05 eV/Å, so either may be a shelf and no true minimum.", "top_above_the_reactants_eV": {"rev-vdW-DF2": 0.37, "r²SCAN+rVV10": 0.49, "optB88-vdW": 0.38, "RPBE": 0.4, "range": "0.12 eV, 29% of their mean size (0.12 eV without RPBE)"}, "reaction_energy_eV": {"rev-vdW-DF2": 0.33, "r²SCAN+rVV10": 0.37, "optB88-vdW": 0.33, "RPBE": 0.2, "range": "0.17 eV, 55% of their mean size (0.04 eV without RPBE)", "signs": "agree"}, "rates": {"about": "By transition-state theory, at kT/h over the highest in free energy of the top and the two sides, with no tunnelling, diffusion or count of equivalent paths. Where two fragments meet, a constant is per site, and is to be multiplied by both coverages. The adsorbate's atoms vibrate harmonically on a rigid slab, with imaginary modes and those under 50 cm⁻¹ raised to that, which understates the entropy of what is loosely bound.", "°C": [200, 300, 400], "forward": {"rev-vdW-DF2_zero_point_change_to_the_top_eV": -0.06, "rev-vdW-DF2_prefactor_over_the_top_at_300_°C_per_s": "7.6e+12", "log10_rate_constant_per_s": {"rev-vdW-DF2": [9.5, 10.2, 10.6], "r²SCAN+rVV10": [8.3, 9.2, 9.8], "optB88-vdW": [9.4, 10.1, 10.5], "RPBE": [9.2, 9.9, 10.4], "range": [1.2, 1.0, 0.8], "range_without_RPBE": [1.2, 1.0, 0.8]}}, "backward": {"rev-vdW-DF2_zero_point_change_to_the_top_eV": -0.06, "rev-vdW-DF2_prefactor_over_the_top_at_300_°C_per_s": "3.9e+12", "log10_rate_constant_per_s": {"rev-vdW-DF2": [12.7, 12.8, 12.8], "r²SCAN+rVV10": [11.8, 12.0, 12.2], "optB88-vdW": [12.6, 12.7, 12.7], "RPBE": [11.1, 11.4, 11.6], "range": [1.6, 1.4, 1.2], "range_without_RPBE": [0.9, 0.8, 0.6]}}}, "in_rev-vdW-DF2": {"apart": {"SiHCl*": "Si to 3 Si and 2 Ti; Cl to 1 Ti", "H*": "H to 2 Ti", "SiCl*": "Si to 3 Si and 2 Ti"}, "along_the_path": {"before": {"eV_against_the_top_on_the_structures_mesh": -0.38, "parting_Si1–H2_Å": 1.59, "bonded": "Si to 3 Si and 2 Ti; Cl to 1 Ti"}, "top": {"eV_against_the_top_on_the_structures_mesh": 0.0, "parting_Si1–H2_Å": 2.22, "bonded": "Si to 3 Si and 2 Ti; H to 1 Ti; Cl to 1 Ti"}, "after": {"eV_against_the_top_on_the_structures_mesh": -0.58, "parting_Si1–H2_Å": 3.87, "bonded": "Si to 3 Si and 2 Ti; H to 1 Si and 1 Ti; Cl to 1 Ti"}}, "at_the_top": {"bonds_to_the_slab_Å": {"Si1–Si(s)": [2.39, 2.4, 2.6], "Si1–Ti(s)": [2.6, 2.86], "H2–Ti(s)": [1.84], "Cl3–Ti(s)": [2.48]}, "own_bonds_Å": {"Si1–Cl3": 2.29}, "bader_charge_e": -0.76, "bader_charges_e": {"Si1": 0.32, "H2": -0.4, "Cl3": -0.68}, "work_function_eV": {"clean": 4.38, "with_it": 4.64}, "d_band_centre_of_the_bonded_atoms_when_clean_eV": 0.95, "largest_move_of_a_slab_atom_Å": 0.26, "wavenumbers_cm-1": "518i 88 115 194 238 277 326 509 1301", "structure_Å": "Si1 0.00 0.00 1.07; H2 0.17 -2.18 1.42; Cl3 1.85 0.36 2.37; Si(s) 1.09 -1.05 -0.80; Si(s) -1.92 0.14 -0.68; Si(s) -0.12 2.12 -0.02; Ti(s) 2.50 0.91 0.04; Ti(s) -1.05 -2.15 0.05"}}, "notes": ["Past the top further bonds part, to give Cl* + H* + Si*, so the path doesn't end at the equation's products, and any backward rate follows only from detailed balance."], "run_times": ["a search for a fragment's poses with the learned potential PET-MAD (75 atoms): 163 s on 16 vCPUs (AMD EPYC).", "a search for a step's saddles with the learned potential PET-MAD (75 atoms): 544 s on 16 vCPUs (Intel Xeon).", "rev-vdW-DF2 search for a saddle and its ends in our DFT code, with the learned potential PET-MAD choosing the steps, 2 runs (75 atoms): 247 to 1,485 s each on 16 vCPUs (AMD EPYC, Intel Xeon).", "rev-vdW-DF2 relaxation of a slab in our DFT code (72 atoms): 31 s on 16 vCPUs (AMD EPYC).", "rev-vdW-DF2 single point on a slab in our DFT code, with a search for lower electronic states, 3 runs (72 to 75 atoms): 17 to 214 s each on 16 vCPUs (AMD EPYC, Intel Xeon).", "r²SCAN+rVV10 single point on a slab in our DFT code, with a search for lower electronic states, 2 runs (72 to 75 atoms): 97 to 188 s each on 16 vCPUs (AMD EPYC).", "optB88-vdW single point on a slab in our DFT code, with a search for lower electronic states, 2 runs (72 to 75 atoms): 37 to 41 s each on 16 vCPUs (AMD EPYC).", "RPBE single point on a slab in our DFT code, with a search for lower electronic states, 2 runs (72 to 75 atoms): 38 to 91 s each on 16 vCPUs (Intel Xeon).", "searches for saddles and their ends with a learned potential, and not DFT (75 atoms): 22 s on one shared H100.", "rev-vdW-DF2 force constants of an adsorbate by finite differences in our DFT code (75 atoms): 192 s on 16 vCPUs (AMD EPYC)."]}